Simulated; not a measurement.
{"formula": "Ta3B2", "space_group": "P4/mbm", "property": "barrier to an atom's migration", "of": {"atom": "Ta", "mechanism": "vacancy", "path": "the easiest"}, "method": {"name": "r²SCAN in a supercell, on paths from nudged elastic bands in the learned potential PET-MAD", "program": "The DFT code, with UPET 0.3.1 and ASE 3.30 for the paths"}, "notes": ["The barrier is the least energy, above the lowest form of one isolated vacancy, at which the hops that were found join into an endless path. The energy to make the vacancy, its binding to other defects, and zero-point motion are left out.", "The supercell has 60 atoms and repeats every 8.7 Å, with the crystal's lattice held. The vacancy is neutral, since the crystal is a metal.", "The potential's own values and the size corrections come from structures that the learned potential PET-MAD relaxed and DFT didn't. The potential was trained on r²SCAN.", "Each energy has its own size correction, for the strain between the defect and its periodic copies, which the potential finds in a cell of 240 atoms.", "An element's sites are numbered in the order in which the structure lists them.", "Fixed settings of the search for hops, unless a run says otherwise: BFGS relaxes the defect's forms to 0.015 eV/Å or for 150 steps, whichever comes first. A band starts with 5 to 9 images between its ends, and has springs of 1 eV/Å² and the improved tangent. FIRE moves it to 0.3 eV/Å or for 25 steps, and then, with its top image climbing and looser limits for the others, to 0.04 eV/Å or for 80 steps. A band that passes a resting place is split there. A top image that hasn't settled is then moved on its own, by BFGS. A hop is given up if its ends relax to other places, if over 0.12 eV/Å is left on its top image, or if an atom jumps over 2.2 Å between images. In a larger cell BFGS relaxes each form and saddle to 0.01 eV/Å or for 110 steps, with a saddle kept from moving along its band. Any band still running 120 minutes into the search is stopped, and so is any relaxation at 180 minutes.", "Fixed settings of DFT's correction of a hop: it takes up to 10 quasi-Newton steps, which start from the potential's force constants and move no atom over 0.2 Å. They end once the next is predicted to change the energy by under 0.02 eV, or 0.06 after the last that is allowed, and that change is added. A saddle whose first forces reach 0.15 eV/Å (rms) is also tested by a step off it, if any step is left.", "The values leave out spin–orbit coupling."], "caution": "Some of these results are doubtful; see the notes after them.", "values": {"barrier_eV": 3.96, "path_crosses_the_crystal": "in all three directions", "hops_calculated_in_DFT": [{"between": "Ta1 and Ta2", "length_Å": 2.81, "saddle_above_the_lowest_form_eV": 3.96}], "neighbours_of_the_moving_atom": {"at_the_limiting_saddle": "2 B at 2.24 Å and 4 Ta at 2.71 to 2.84 Å", "nearest_other_atom_there": "B at 2.97 Å", "nearest_B_there_had_they_not_moved": "2.07 Å", "nearest_B_when_it_is_on_its_lattice_site": "6 at 2.45 to 2.49 Å"}, "size_correction_in_the_barrier_eV": -0.11, "by_the_learned_potential_alone": {"barrier_eV": 3.94, "energies_along_the_limiting_hop_without_size_correction_eV": [0.0, 0.78, 2.42, 3.55, 4.05, 3.31, 2.59], "limiting_hop_bows_by_Å": 0.0}}, "structure": {"cell": {"a": 6.183, "c": 3.286}, "sites": [["Ta", "2a", 0, 0, 0], ["Ta", "4h", 0.177, 0.677, 0.5], ["B", "4g", 0.3915, 0.8915, 0]], "relaxed_in": "r²SCAN", "starting_structure": "a calculated one from the Materials Project"}, "ground_state": {"method": "r²SCAN", "program": "dft", "energy_above_hull_meV_per_atom": 0, "magnetic_order": "none"}, "notes_on_the_results": {"notes": ["As the potential relaxes it, without DFT, the vacancy is lowest at Ta1. It is 2.52 eV higher at Ta2.", "On the potential's vacancy and saddle, r²SCAN found forces of 0.20 eV/Å (rms). Relaxing them in r²SCAN moved atoms by up to 0.15 Å. That took 1 step for the vacancy and 1 step for the saddle.", "The potential's own barrier is rough, as any over 3 eV is, since a potential learns few cells that are so squeezed.", "In the supercell the potential has 4.05 eV for the saddle that limits its own easiest path, and on the same structures, with no atom moved, a second potential, PET-OMat, has 3.98 eV.", "The search follows a limited number of forms and hops, and can miss a lower path. Of 5 candidate hops, 1 was followed to a saddle."]}, "run_times": {"this_property": ["The learned potential PET-MAD, relaxations and nudged elastic bands for a vacancy's hops (59 atoms, at least 1 path, minima and saddles relaxed again with 239 atoms): 3.4 min on 16 vCPUs (AMD EPYC).", "The learned potential PET-MAD, finite-difference Hessian to precondition DFT's steps, 2 runs (59 atoms): 36 s each on 4 vCPUs (Intel Xeon).", "r²SCAN single point, 5 runs (59 atoms, 5×5×5 k-mesh): 29 s to 3.3 min each on 16 vCPUs, summing to 9.5 min.", "Together these used 3.5 vCPU-hours."]}}